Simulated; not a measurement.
{"formula": "Mg2NiAu4", "space_group": "I4/mmm", "property": "Mössbauer parameters", "of": {"nucleus": "197Au"}, "method": {"name": "r²SCAN", "program": "dft", "known_error": "Those of linear gold(I) were 11 to 38% too small, and those of square-planar gold(III) up to 1.9 mm/s off, most of all where the measured one is near zero."}, "notes": ["Spin–orbit coupling is left out, which can move the gradients at and beside Au. In our tests it moved some heavy elements' by next to nothing, and Bi's in Bi₂Se₃ by over half.", "Where the asymmetry is near 1, the signs and Vzz's axis say little.", "The line was fitted to shifts from −1.47 to +2.45 mm/s, so one outside that range may be further off."], "structure": {"cell": {"a": 5.576, "c": 7.798}, "sites": [["Mg", "4c", 0, 0.5, 0], ["Ni", "2a", 0, 0, 0], ["Au", "8f", 0.25, 0.25, 0.25]], "relaxed_in": "r²SCAN", "starting_structure": "a calculated one from the Alexandria database"}, "values": {"sites": {"Au": {"isomer_shift_mm_per_s": null, "quadrupole_splitting_mm_per_s": 2.84, "Vzz_1e21_V_per_m2": 23.6, "asymmetry": 0.93, "Vzz_axis": "at 52° to its shortest bond (to Mg)"}}}, "ground_state": {"method": "r²SCAN", "program": "dft", "energy_above_hull_meV_per_atom": 72, "magnetic_order": "none"}, "notes_on_the_results": {"notes": ["The parameters are for atoms at rest. Velocities are for the γ ray of 77.3 keV. The splitting has the sign of eQVzz, for the ground level's tabulated quadrupole moment Q of +547 mb (Stone, IAEA, INDC(NDS)-0833, 2021).", "At Au the isomer shift comes out as +2.97 mm/s.", "By Löwdin's projections in the DFT code, Au's d orbitals hold 9.77 electrons, and dxy + dx²−y² − (dxz + dyz)/2 − dz² is −0.05, with z along the axis of Vzz. These counts move charge from anions to cations, so they compare only between sites with like neighbours, and to about 0.03 electron. A positive imbalance makes Vzz more positive, but uneven p orbitals, which aren't counted, often outweigh it.", "The isomer shift is against a source in Pt, from the density at the nucleus by a straight line that is fitted to the measured shifts of 12 sites. It misses those by nearly a fifth of their range, so the shift isn't given as a value."]}, "run_times": {"this_property": ["r²SCAN single point with electric field gradients (7 atoms, 15×15×15 k-mesh): 53 s on 4 vCPUs (Intel Xeon).", "r²SCAN single point with electric field gradients on a coarser k-mesh as a check (7 atoms, 1,536 k-points): 44 s on 4 vCPUs (Intel Xeon).", "r²SCAN single point (7 atoms, 9×9×9 k-mesh): 17 s on 4 vCPUs (AMD EPYC).", "Together these used 7.6 vCPU-minutes."]}}